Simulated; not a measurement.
{"step": "Rh(acac)(CO)* → Rh(acac)* + CO*", "abbreviations": {"acac": "acetylacetonate, C5H7O2"}, "face": "RhAl(110)", "about": "Part of a network of reactions for the thermal atomic layer deposition of RhAl on itself. The slab was cut from the crystal at rev-vdW-DF2's lattice (a = 2.990 Å), and is 6.4 Å thick, with its lowest 50% of atoms held and Al and Rh outermost. In rev-vdW-DF2 it had the lowest surface energy of 8 endings of 5 low-index faces that aren't polar, each in its smallest cell, at chemical potentials midway between those of the film's equilibria with its two neighbouring solids. In rev-vdW-DF2's tests of this slab with Cl, CO and an adatom, a finer k-mesh than the energies' moved an energy of adsorption by up to 0.04 eV (2.3%), a wider cell (where the site was the same) by 0.009 eV (0.5%), and more held layers by 0.06 eV (3.7%), where the percentages are of those energies' mean size.", "method": "Plane-wave PAW DFT in our DFT code. rev-vdW-DF2 made the structures and vibrations, from starts that learned potentials proposed, and r²SCAN+rVV10, optB88-vdW and RPBE are single points on those structures. optB88-vdW is close kin to rev-vdW-DF2, so their agreement shows little, and RPBE has no dispersion, so it binds large fragments too weakly. A star marks what is adsorbed. Each fragment is alone in its cell on a clean face, where a film that grows is crowded and rough. Energies are electronic, with no zero-point energy unless they say so. The slab is Al56Rh56, with its lowest 56 atoms held, in a cell of 1.77 nm² by 27.5 Å, with a dipole correction. Its k-mesh is 2×2 shifted for structures and 2×2 shifted for energies, which are extrapolated from a Gaussian smearing of 0.2 eV. Each energy had a search for lower electronic states. rev-vdW-DF2's also tested for a magnet, and the other methods have spin only where it found one. Wavenumbers are with the slab held still, so by the reduced mass the stretch of a bond to one of its atoms is too low, by up to about half where that atom is much the lighter. Reactants and products are each at their lowest found, and apart, from runs that aren't among those timed here. Atoms count as bonded within 1.22 times the sum of their covalent radii plus 0.1 Å, and hollows of different stacking aren't told apart.", "search": "The learned potential PET-MAD began 18 scans and 40 guesses with the bonds half made, and refined the lowest, which it also tried at 24 other places. Another learned potential climbed from 32 copies of the lowest tops. DFT tried 2 of the lowest paths, and a lower one may exist. Moves between sites and conformers are taken to be faster than the step. One calculator jumped between all these structures, which is the likely cause of any warning on its trajectory's energy.", "known_errors": ["Against 15 barriers of small molecules on Ru, Rh, Ir and NiAl, derived from measurements (three are those of functionals that match molecular beams, one of them RPBE), the mean absolute error was 0.41 eV (46% of the mean size) in rev-vdW-DF2, 0.50 (55%) in r²SCAN+rVV10, 0.35 (39%) in optB88-vdW and 0.16 (18%) in RPBE. On average rev-vdW-DF2 put the 7 from the gas 0.56 eV (77%) too low, the 5 splittings on the surface 0.29 eV (31%) too low and the 3 recombinations 0.28 eV (22%) too high. In rev-vdW-DF2, 29 differences between them of over 0.2 eV (0.87 on average) were 58% off, and 86% had the right sign. So rev-vdW-DF2 missed our pass mark (0.2 eV and 25%, with differences under 50% off and 85% right in sign). RPBE met it. Trends between faces are barely tested. No measured case had a halogen, a precursor or a large ligand, or was on Mo or a silicide.", "In all 26 whole reactions that were checked against tabulated enthalpies (of metal halides, carbonyls and RuO₄), all four methods put the way from the gaseous precursor to the film too far uphill, by a mean 1.6 to 1.9 eV a molecule (47% to 57% of the mean size). Their spread doesn't show this error, and how it's shared among the steps is unknown.", "A random 162 steps were searched again on PET-MAD alone, about three times as hard and from another seed. In rev-vdW-DF2 its top was over 0.1 eV lower (about 14% of a typical barrier) in 24, and that much higher in 11. Only 10 of the lower ones were converged saddles that lead to the products, and those were at most 0.5 eV lower.", "As a test of the program alone, VASP made r²SCAN+rVV10 single points on the same structures for 1099 steps of smaller fragments without spin. Its barriers differed from our DFT code's by a mean 0.004 eV (0.6% of their mean size), and by at most 0.03."], "top_above_the_reactants_eV": {"rev-vdW-DF2": 0.46, "r²SCAN+rVV10": 0.43, "optB88-vdW": 0.46, "RPBE": 0.74, "range": "0.31 eV, 59% of their mean size (0.03 eV without RPBE)"}, "reaction_energy_eV": {"rev-vdW-DF2": 0.19, "r²SCAN+rVV10": 0.21, "optB88-vdW": 0.15, "RPBE": 0.28, "range": "0.13 eV, 63% of their mean size (0.06 eV without RPBE)", "signs": "agree"}, "rates": {"about": "By transition-state theory, at kT/h over the highest in free energy of the top and the two sides, with no tunnelling, diffusion or count of equivalent paths. Where two fragments meet, a constant is per site, and is to be multiplied by both coverages. The adsorbate's atoms vibrate harmonically on a rigid slab, with imaginary modes and those under 50 cm⁻¹ raised to that, which understates the entropy of what is loosely bound.", "°C": [200, 300, 400], "forward": {"rev-vdW-DF2_zero_point_change_to_the_top_eV": -0.03, "rev-vdW-DF2_prefactor_over_the_top_at_300_°C_per_s": "2.0e+12", "log10_rate_constant_per_s": {"rev-vdW-DF2": [7.7, 8.5, 9.1], "r²SCAN+rVV10": [8.0, 8.7, 9.3], "optB88-vdW": [7.7, 8.5, 9.1], "RPBE": [4.7, 6.1, 7.0], "range": [3.3, 2.6, 2.3], "range_without_RPBE": [0.3, 0.2, 0.2]}}, "backward": {"rev-vdW-DF2_zero_point_change_to_the_top_eV": -0.03, "rev-vdW-DF2_prefactor_over_the_top_at_300_°C_per_s": "1.3e+12", "log10_rate_constant_per_s": {"rev-vdW-DF2": [9.4, 9.9, 10.2], "r²SCAN+rVV10": [10.0, 10.4, 10.7], "optB88-vdW": [9.0, 9.6, 10.0], "RPBE": [7.5, 8.3, 8.9], "range": [2.5, 2.1, 1.8], "range_without_RPBE": [1.0, 0.8, 0.7]}}}, "in_rev-vdW-DF2": {"apart": {"Rh(acac)(CO)*": "Rh to 2 Al and 2 Rh; C to 1 Rh (×2); O to 1 Al", "Rh(acac)*": "Rh to 2 Al and 2 Rh; O to 1 Al; O to 1 Al and 1 Rh", "CO*": "C to 1 Rh"}, "along_the_path": {"before": {"eV_against_the_top_on_the_structures_mesh": -0.05, "parting_Rh1–O17_Å": 2.4, "bonded": "Rh to 2 Al and 2 Rh; O to 1 Al; O to 1 Al and 1 Rh; C to 1 Al and 2 Rh"}, "top": {"eV_against_the_top_on_the_structures_mesh": 0.0, "parting_Rh1–O17_Å": 2.48, "bonded": "Rh to 2 Al and 2 Rh; O to 1 Al; O to 1 Al and 1 Rh; C to 2 Rh"}, "after": {"eV_against_the_top_on_the_structures_mesh": -0.24, "parting_Rh1–O17_Å": 4.0, "bonded": "Rh to 2 Al and 2 Rh; O to 1 Al; O to 1 Al and 1 Rh; C to 1 Rh"}}, "at_the_top": {"bonds_to_the_slab_Å": {"Rh1–Al(s)": [2.4, 2.46], "Rh1–Rh(s)": [2.71, 2.99], "O7–Al(s)": [1.88], "O15–Al(s)": [1.91], "O15–Rh(s)": [2.19], "C16–Rh(s)": [1.91, 2.45]}, "own_bonds_Å": {"C2–C6": 1.5, "C6–O7": 1.3, "Rh1–C8": 2.25, "C6–C8": 1.42, "Rh1–C10": 2.19, "C8–C10": 1.45, "C10–C11": 1.51, "C10–O15": 1.38, "C16–O17": 1.19}, "bader_charge_e": -2.24, "bader_charges_e": {"Rh1": -0.58, "C2": 0.02, "C6": 0.72, "O7": -1.31, "C8": -0.09, "C10": 0.48, "C11": 0.02, "O15": -1.26, "C16": 0.69, "O17": -1.12}, "work_function_eV": {"clean": 5.02, "with_it": 4.38}, "d_band_centre_of_the_bonded_atoms_when_clean_eV": -1.62, "largest_move_of_a_slab_atom_Å": 0.25, "wavenumbers_cm-1": "101i 48 70 95 100 127 129 135 153 166 190 200 217 227 274 295 315 321 364 396 423 491 494 578 623 791 848 897 969 989 997 1007 1101 1203 1242 1340 1344 1354 1392 1408 1410 1429 1457 1726 2845 2925 2937 2980 3007 3046 3059", "structure_Å": "Rh1 0.00 0.00 1.75; C2 3.55 0.02 3.68; H3 2.94 0.52 4.44; H4 4.02 0.79 3.04; H5 4.37 -0.53 4.17; C6 2.76 -0.91 2.82; O7 3.43 -1.46 1.85; C8 1.39 -1.14 3.11; H9 1.04 -0.78 4.08; C10 0.52 -2.03 2.37; C11 -0.69 -2.64 3.02; H12 -1.38 -3.03 2.26; H13 -0.38 -3.49 3.66; H14 -1.23 -1.91 3.65; O15 1.15 -2.86 1.46; C16 0.21 2.74 1.55; O17 0.08 2.31 2.65; Al(s) -1.57 -0.71 0.00; Al(s) 1.08 0.97 -0.15; Rh(s) -1.44 1.89 -0.06; Rh(s) 0.89 -1.56 -0.28; Al(s) 3.43 -2.44 0.24; Al(s) 0.97 -4.21 0.12; Rh(s) 0.88 3.58 -0.03"}}, "notes": ["Whatever has over nine atoms other than H is in a wider cell than the rest. Each energy is taken against its own cell's clean slab."], "run_times": ["a search for a fragment's poses with the learned potential PET-MAD (129 atoms): 998 s on 16 vCPUs (AMD EPYC).", "a search for a step's saddles with the learned potential PET-MAD (129 atoms): 1,296 s on 16 vCPUs (AMD EPYC).", "rev-vdW-DF2 search for a saddle and its ends in our DFT code, with the learned potential PET-MAD choosing the steps, 3 runs (129 atoms): 269 to 8,538 s each on 16 vCPUs (AMD EPYC, Intel Xeon).", "rev-vdW-DF2 relaxation of a slab in our DFT code (112 atoms): 67 s on 16 vCPUs (AMD EPYC).", "rev-vdW-DF2 single point on a slab in our DFT code, with a search for lower electronic states, 3 runs (112 to 129 atoms): 45 to 396 s each on 16 vCPUs (AMD EPYC).", "r²SCAN+rVV10 single point on a slab in our DFT code, with a search for lower electronic states, 2 runs (112 to 129 atoms): 139 to 220 s each on 16 vCPUs (AMD EPYC).", "optB88-vdW single point on a slab in our DFT code, with a search for lower electronic states, 2 runs (112 to 129 atoms): 38 to 70 s each on 16 vCPUs (AMD EPYC).", "RPBE single point on a slab in our DFT code, with a search for lower electronic states, 2 runs (112 to 129 atoms): 44 to 48 s each on 16 vCPUs (AMD EPYC).", "searches for saddles and their ends with a learned potential, and not DFT (129 atoms): 32 s on one shared H100.", "rev-vdW-DF2 force constants of an adsorbate by finite differences in our DFT code, 3 runs (129 atoms): 1,321 to 5,243 s each on 16 vCPUs (AMD EPYC, Intel Xeon)."]}